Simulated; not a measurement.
{"property": "migration barrier of a dopant or an impurity", "host": "Pt", "host_structure": "fcc", "guest": "Ni", "defect": "Ni on a site of Pt, paired with a vacancy of Pt", "definition": "The highest point of the lowest path that was found on which the guest can travel without end in at least one direction, counted from the defect's lowest form (a form is a relaxed local minimum). As for diffusion in equilibrium, the path needn't pass through that form, though a guest that starts there has to get out of it first. Only paths on which the vacancy stays within 4.0 Å of the guest's site count, so the path has any way that the vacancy needs round the guest as well as their exchange. It leaves out the energy to form the vacancy.", "method": "Plane-wave PAW DFT in our DFT code, on the host's r²SCAN lattice, with the supercell fixed and all atoms free. Forms were relaxed from many starts and joined by climbing-image elastic bands, in r²SCAN at 420 eV, in 108 sites with 2×2×2 k-points. In all it took 7 relaxations and 9 bands in r²SCAN. r²SCAN's barrier is from single points on the deciding structures, at 520 eV with 4×4×4 k-points. It has no spin polarisation. There is no zero-point, thermal, spin–orbit or added dispersion term.", "known_errors": "r²SCAN missed 10 measured activation energies of solutes in Cu and Al by 0.23 eV on average (at worst 0.56 too low). No other host was checked. The search can miss a lower form or path. A second one, with other random starts and twice the effort, moved 3 of 97 barriers by over 0.1 eV. VASP, on the same structures, came within 0.02 eV of 18 r²SCAN barriers of closed-shell defects in hosts with a gap, on average, and 0.11 at worst.", "migration_barrier_eV": {"r2SCAN": 1.09}, "r2SCAN_barrier_is_for_travel": "in all three dimensions", "highest_hop_in_which_the_guest_moves": {"top_over_the_lowest_form_eV": {"r2SCAN": 0.89}, "top_over_its_own_lower_end_in_r2SCAN_as_relaxed_eV": 0.89}, "diffusion_by_thermal_vacancies": {"about": "The activation energy is the formation energy, less the binding (positive if they attract), plus the migration barrier, all in r²SCAN.", "r2SCAN_vacancy_formation_eV": 0.58, "r2SCAN_binding_of_the_lowest_pair_eV": 0.0, "r2SCAN_activation_energy_eV": 1.67}, "directions": {"about": "These are r²SCAN's as relaxed, and those by extent count from form A. Directions and planes are in the conventional cell, and stand for their equivalents, which together may span more dimensions than one path does. All but the lowest had a lighter search, and so are upper bounds.", "r2SCAN_barriers_by_extent_of_travel_eV": {"in all three dimensions": 1.25}}, "path": {"about": "Structures and energies here are r²SCAN's as relaxed, before the final single points, and energies count from form A. A letter stands for all of a form's copies by symmetry, and a hop may be taken either way. Up to five of the lowest forms are listed, with those on the path. Other atoms than those named may lie well off their sites.", "forms": {"A": {"r2SCAN_energy_eV": 0.0, "is": "Ni on a site of Pt, with a site of Pt empty 3.9 Å from its own. Nearest to the guest are 12 Pt at 2.72 to 2.76 Å."}, "B": {"r2SCAN_energy_eV": 0.11, "is": "Ni on a site of Pt, with a site of Pt empty 2.8 Å from its own. Nearest to the guest are 11 Pt at 2.67 to 2.80 Å."}}, "hops": [{"hop": 1, "between": ["B", "B"], "largest_moves": "Pt by 2.6 Å", "r2SCAN_energies_along_it_eV": [0.11, 0.38, 0.99, 1.25, 1.04, 0.36, 0.11], "is_the_highest": true}, {"hop": 2, "between": ["B", "B"], "largest_moves": "Ni by 2.7 Å", "r2SCAN_energies_along_it_eV": [0.11, 0.34, 0.84, 1.0, 0.84, 0.34, 0.11]}], "a_sequence_of_hops_that_repeats": [1, 2], "at_the_highest_saddle": "Nearest to the guest are 11 Pt at 2.42 to 2.92 Å.", "r2SCAN_top_of_the_lowest_path_found_that_passes_through_A_as_relaxed_eV": 1.52}, "r2SCAN_as_relaxed_by_sites_in_the_supercell_eV": {"108": 1.25}, "structures": {"about": "The cells are the host's r²SCAN ones. The atoms are those within 4.5 Å of the guest, in Å from it, as r²SCAN relaxed them. The saddle needn't lie beside the lowest form.", "space_group": "Fm-3m (225)", "conventional_cell_ang": [[3.94, 0.0, 0.0], [0.0, 3.94, 0.0], [0.0, 0.0, 3.94]], "supercell_ang": [[0.0, 0.0, 11.82], [11.82, 0.0, 0.0], [0.0, 11.82, 0.0]], "lowest_form": ["Ni 0.00 0.00 0.00", "Pt 0.00 1.92 1.92", "Pt 0.00 1.92 -1.92", "Pt 0.00 -1.92 1.92", "Pt 0.00 -1.92 -1.92", "Pt -1.97 1.89 0.00", "Pt -1.97 -1.89 0.00", "Pt -1.97 0.00 1.89", "Pt -1.97 0.00 -1.89", "Pt 1.96 1.94 0.00", "Pt 1.96 0.00 -1.94", "Pt 1.96 -1.94 0.00", "Pt 1.96 0.00 1.94", "Pt 0.02 3.94 0.00", "Pt 0.02 0.00 -3.94", "Pt 0.02 -3.94 0.00", "Pt 0.02 0.00 3.94", "Pt 3.97 0.00 0.00"], "highest_saddle": ["Ni 0.00 0.00 0.00", "Pt 2.05 0.91 0.91", "Pt -1.76 -1.91 0.07", "Pt -1.76 0.07 -1.91", "Pt 0.24 -1.86 -1.86", "Pt -1.75 0.08 2.02", "Pt -1.75 2.02 0.08", "Pt 0.24 -1.79 1.99", "Pt 0.24 1.99 -1.79", "Pt 2.17 0.13 -1.77", "Pt 2.17 -1.77 0.13", "Pt 0.13 2.06 2.06", "Pt -3.72 0.06 0.06", "Pt 0.23 0.09 -3.84", "Pt 0.23 -3.84 0.09", "Pt 0.24 0.09 3.95", "Pt 0.24 3.95 0.09", "Pt 4.30 0.05 0.05"]}, "warnings_in_any_run_including_those_set_aside": {"cutoff_below_recommended": "The cutoff of 420 eV is below the recommended 500 eV."}, "run_times": ["a stretch of the search, which is many r²SCAN relaxations and elastic bands, in our DFT code, 2 runs (107 atoms): 3,081 to 6,655 s each on 16 vCPUs (AMD EPYC).", "r²SCAN single point, at the higher cutoff and on the finer mesh, in our DFT code, 4 runs (107 atoms): 593 to 833 s each on 16 vCPUs (AMD EPYC).", "r²SCAN relaxation and single point of a cell without the pair, in our DFT code, 3 runs (107 to 108 atoms): 673 to 1,002 s each on 16 vCPUs (AMD EPYC)."]}